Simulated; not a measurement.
{"formula": "Y2Rh2Zn", "space_group": "C2/c", "property": "electric field gradients and quadrupole couplings", "method": {"name": "r²SCAN", "program": "dft", "known_error": "In our tests on 74 crystals, 83 quadrupole couplings of various elements lay typically 10% from the measured ones, and within 25% four times in five, though small ones can be far off."}, "notes": ["The gradients are for atoms at rest. Vzz is the tensor's principal value of largest size. A coupling is the size of eQVzz/h, for the isotope's tabulated quadrupole moment Q (Stone, IAEA, INDC(NDS)-0833, 2021)."], "caution": "Some of these results are doubtful; see the notes after them.", "values": {"sites": {"Y": {"Vzz_1e21_V_per_m2": 6.48, "asymmetry": 0.62}, "Rh": {"Vzz_1e21_V_per_m2": -13.7, "asymmetry": 0.71}, "Zn": {"Vzz_1e21_V_per_m2": -6.7, "asymmetry": 0.3, "Vzz_axis": "towards a neighbouring Rh", "isotope": "67Zn", "quadrupole_coupling_size_MHz": 19.8, "highest_NQR_line_MHz": 5.82}}}, "structure": {"cell": {"a": 10.117, "b": 5.35, "c": 7.659, "beta": 106.41}, "sites": [["Y", "8f", 0.1458, 0.1493, 0.149], ["Rh", "8f", 0.1329, 0.3551, 0.5109], ["Zn", "4e", 0, 0.6448, 0.25]], "relaxed_in": "r²SCAN", "starting_structure": "a calculated one from the Alexandria database"}, "ground_state": {"method": "r²SCAN", "program": "dft", "energy_above_hull_meV_per_atom": 31, "magnetic_order": "none"}, "notes_on_the_results": {"notes": ["At Y and Rh, a coarser mesh of k-points may change the gradient by up to a quarter, or by 0.04 × 10²¹ V/m² where it is small.", "The remaining notes are on the crystal's structure and ground state.", "The crystal lies 31 meV per atom above another structure of this formula, one from OQMD in space group Immm."]}, "run_times": {"this_property": ["r²SCAN single point with electric field gradients, 2 runs (10 atoms): 23 s (1,008 k-points) and 50 s (2,250 k-points) on 16 vCPUs (Intel Xeon)."]}}